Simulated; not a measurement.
{"formula": "Zr3Fe8Sn", "space_group": "R3m", "property": "Mössbauer parameters", "of": {"nucleus": "119Sn"}, "method": {"name": "r²SCAN", "program": "dft", "known_error": "In our tests its isomer shifts missed 27 measured ones by 0.12 mm/s on average, and its splittings were typically a quarter off, and too large for tin(II)."}, "notes": ["The parameters are for atoms at rest. Velocities are for the γ ray of 23.87 keV. The splitting has the sign of eQVzz, for the excited level's tabulated quadrupole moment Q of −132 mb (Stone, IAEA, INDC(NDS)-0833, 2021).", "The hyperfine field rests on the calculated magnetic order, leaves out its orbital and dipolar parts, and isn't given as a value. At Sb in Pd₂MnSb it was 15% too large (Phys. Rev. C 13, OSTI 7362589).", "The isomer shift is against CaSnO₃ or SnO₂, from the density at the nucleus by a straight line that is fitted to the measured shifts of 27 sites. How well it ranks similar crystals hasn't been tested.", "Spin–orbit coupling is left out, which can move the gradients at and beside Sn. In our tests it moved some heavy elements' by next to nothing, and Bi's in Bi₂Se₃ by over half.", "The gradients are those of the magnetic state, whose order, uneven filling of the orbitals or slight distortion can give a site a gradient or an asymmetry that the structure's symmetry forbids.", "The remaining notes are on the crystal's structure and ground state.", "r²SCAN puts the magnetic metals Cr, Fe and Co too low in energy beside many of their compounds, so one that has been made can seem unstable, most of all where that element is among its competing phases.", "r²SCAN can give a metal moments that are too large, or that the real one lacks, and can choose the wrong order."], "structure": {"cell": {"a": 5.005, "c": 24.569}, "sites": [["Zr", "3a", 0, 0, 0], ["Zr", "3a", 0, 0, 0.1263], ["Zr", "3a", 0, 0, 0.503], ["Fe", "3a", 0, 0, 0.3137], ["Fe", "3a", 0, 0, 0.8135], ["Fe", "9b", 0.1663, 0.8337, 0.3974], ["Fe", "9b", 0.1675, 0.8325, 0.8963], ["Sn", "3a", 0, 0, 0.6269]], "relaxed_in": "r²SCAN", "starting_structure": "a calculated one from the Alexandria database"}, "values": {"sites": {"Sn": {"isomer_shift_mm_per_s": 1.41, "quadrupole_splitting_mm_per_s": 0.13, "Vzz_1e21_V_per_m2": -1.6, "asymmetry": 0, "Vzz_axis": "along c (towards a neighbouring Zr)", "contact_hyperfine_field_T": null}}}, "ground_state": {"method": "r²SCAN", "program": "dft", "energy_above_hull_meV_per_atom": 36, "magnetic_order": "ferrimagnetic"}, "notes_on_the_results": {"notes": ["At Sn, a coarser mesh of k-points changes the quadrupole splitting by 0.01 mm/s.", "At Sn the calculation gives a contact hyperfine field of +70.2 T, counted as positive along the crystal's net spin moment.", "By Löwdin's projections, Sn's valence shell holds 1.41 s and 3.34 p electrons, of which the p orbital along the axis of Vzz holds 1.13 electrons, and the two across it 1.11 each on average. These counts move charge from anions to cations, so they compare only between sites with like neighbours, and to about 0.03 electron. In our tests an imbalance of under 0.2 electron followed the gradient poorly. In a few test crystals an s electron was worth about +3.6 mm/s of shift, and a p electron −0.4."]}, "run_times": {"this_property": ["r²SCAN single point with electric field gradients, 2 runs (12 atoms, spin-polarised): 48 s (500 k-points) and 2.0 min (1,323 k-points) on 16 vCPUs (AMD EPYC).", "r²SCAN single point (12 atoms, 512 k-points, spin-polarised): 73 s on 16 vCPUs (AMD EPYC).", "Together these used 65 vCPU-minutes."]}}